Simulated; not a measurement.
{"formula": "YAgSnS3", "space_group": "Pnma", "property": "relaxed structure and formation energy", "method": {"name": "r²SCAN", "program": "dft", "known_error": "On compounds other than oxides and halides in our tests, it missed measured formation enthalpies by 0.06 eV per atom and volumes by 1.6% on average. Its competing phases and elements may have used any of our builds. Put on one zero, their energies agreed within 0.13 meV per atom in nine of ten, but about one magnetic run in fifty ended in another state."}, "notes": ["A learned potential took the relaxation's first steps, and DFT finished it. No distortion of lower symmetry was looked for, except any that an order of spins or orbitals brings, so the crystal may be unstable against one.", "The values with spin–orbit coupling rest on a further run, with no atom moved. All the others leave it out.", "The hull is built from a list of measured and predicted phases of these elements, in the same method. Most of those were relaxed by a learned potential and then loosely by DFT, which in a few left the potential's cell as it was.", "In our tests the cohesive energies of 22 transition metals missed by 0.4 eV per atom on average, and a compound carries its elements' errors in proportion.", "A label such as S1 counts that element's sites, in the structure's order.", "The formation energy is relative to fcc Ag, hcp Y (ferromagnetic in r²SCAN, unlike the real metal; the moments lower that metal by about 40 meV per Y atom), grey Sn and orthorhombic S₈.", "Our list of phases has no other structure of this formula, so none was compared.", "r²SCAN puts Cu's and Ag's filled d levels too high, so such a compound's gap is typically 0.6 to 1.1 eV too narrow, and can close."], "values": {"formation_energy_eV_per_atom": -1.149, "energy_above_hull_meV_per_atom": 59, "cohesive_energy_eV_per_atom": 4.33, "band_gap_eV": 1.62, "gap_is_direct": true, "least_direct_gap_eV": 1.62, "density_g_per_cm3": 4.84, "volume_Å3_per_atom": 23.55, "magnetic_order": "none", "formation_energy_with_spin_orbit_eV_per_atom": -1.145, "band_gap_with_spin_orbit_eV": 1.57, "least_direct_gap_with_spin_orbit_eV": 1.57, "dimensions_of_bonding": 3, "is_polar": false, "nearest_neighbours_Å": {"Ag–S": 2.47, "Sn–S": 2.62, "Y–S": 2.73}, "neighbours": {"Ag": "4 S (1 at 2.47, 2 at 2.59 and 1 at 2.81 Å) [AgS₄, with angles of 95, 101, 107 and 125°]", "Y": "6 S (3 at 2.73, 1 at 2.75 and 2 at 2.84 Å) [YS₆ trigonal prism]", "Sn": "5 S (1 at 2.62, 2 at 2.69 and 2 at 3.25 Å) [SnS₃ trigonal pyramid; 2 more S at 3.77 Å]", "S1": "2 Ag at 2.59 Å, 1 Sn at 2.62 Å and 2 Y at 2.84 Å", "S2": "4 Sn (2 at 2.69 and 2 at 3.25 Å), 1 Y at 2.75 Å and 1 Ag at 2.81 Å", "S3": "1 Ag at 2.47 Å and 3 Y at 2.73 Å"}, "shortest_distances_of_other_pairs_Å": {"Ag–Sn": 3.58, "Ag–Y": 3.61, "Ag–Ag": 4.0, "Y–Y": 4.0, "Sn–Sn": 4.0}, "lowest_mixture_of_other_formulas": [{"formula": "Sn2S3", "space_group": "Pnma", "share_of_atoms": 0.417, "formation_energy_eV_per_atom": -0.491, "structure_is_from": "the Materials Project"}, {"formula": "Y2S3", "space_group": "Ia-3", "share_of_atoms": 0.417, "formation_energy_eV_per_atom": -2.408, "structure_is_by_analogy": true}, {"formula": "Ag", "share_of_atoms": 0.167}], "energy_above_that_mixture_meV_per_atom": 59}, "structure": {"cell": {"a": 8.506, "b": 3.996, "c": 16.629}, "sites": [["Ag", "4c", 0.0953, 0.25, 0.1092], ["Y", "4c", 0.1823, 0.25, 0.4403], ["Sn", "4c", 0.1693, 0.25, 0.7411], ["S", "4c", 0.0986, 0.25, 0.8945], ["S", "4c", 0.1302, 0.25, 0.2772], ["S", "4c", 0.3621, 0.25, 0.0498]], "relaxed_in": "r²SCAN", "before_relaxation": {"source": "a calculated one from the Open Quantum Materials Database", "space_group": "Pnma", "cell": {"a": 8.488, "b": 4.015, "c": 16.636}, "sites": [["Ag", "4c", 0.0969, 0.25, 0.1099], ["Y", "4c", 0.1846, 0.25, 0.4402], ["Sn", "4c", 0.1592, 0.25, 0.7398], ["S", "4c", 0.0967, 0.25, 0.8956], ["S", "4c", 0.1318, 0.25, 0.2767], ["S", "4c", 0.3638, 0.25, 0.0498]]}}, "notes_on_the_results": {"notes": ["Through its 4 S, Ag shares edges with 1 Y and 2 Sn, and corners with 2 Ag (Ag–S–Ag 101°), 6 Y and 2 Sn. Through its 6 S, Y shares edges with 1 Ag, 4 Y and 2 Sn, and corners with 6 Ag and 2 Sn. Through its 5 S, Sn shares edges with 2 Ag, 2 Y and 4 Sn, and corners with 2 Ag, 2 Y and 4 Sn (Sn–S–Sn 159°).", "The Y₂S₃ in the mixture lies 9 meV per atom below a measured form, which is in space group P2_1/m (COD 4030479).", "No moments survive from a start with parallel spins.", "The band gap is direct, at Γ."]}, "run_times": {"relaxation_and_ground_state": ["The learned potential PET-MAD, first guess at the structure, which DFT may not use (24 atoms): 10 s on 4 vCPUs (AMD EPYC).", "r²SCAN single point, 2 runs (24 atoms): 16 s (12 k-points) and 29 s (16 k-points, spin-polarised) on 4 vCPUs (Intel Xeon).", "r²SCAN single point (24 atoms, 80 k-points): 19 s on 16 vCPUs (Intel Xeon).", "r²SCAN relaxation (24 atoms, 16 k-points, 6 steps): 9 s on 16 vCPUs (AMD EPYC).", "r²SCAN single point with band energies (24 atoms, 16 k-points, bands at 42 k-points): 20 s on 16 vCPUs (Intel Xeon).", "r²SCAN single point with band energies, 4 runs (24 atoms, 16 k-points): from 21 s to 29 s (both of those: bands at 7 k-points) on 4 vCPUs (Intel Xeon), summing to 95 s.", "r²SCAN+SOC single point with band energies (24 atoms, 12 k-points, bands at 13 k-points): 13 s on 16 vCPUs (AMD EPYC).", "Together these used 26 vCPU-minutes."]}}